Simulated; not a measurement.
{"formula": "K3MoN3", "space_group": "Cmcm", "property": "spin–orbit splittings at the band edges", "method": {"name": "r²SCAN with spin–orbit coupling", "program": "dft", "known_error": "In our tests on 11 semiconductors with no atom heavier than tellurium, r²SCAN's split-off energies were typically 5% under the measured ones (in Carrier and Wei, arXiv:cond-mat/0403409), while its gaps are usually too narrow, and its spin splittings have had only one test against measurement (Sakano et al., arXiv:1205.3005)."}, "notes": ["The bands, and so the gap, were made self-consistent with spin–orbit coupling, with no atom moved.", "The crystal has an inversion, which with time reversal keeps every level twofold, so no band's spins are split.", "Coordinates of k are in the reciprocal axes of the conventional cell.", "The remaining notes are on the crystal's structure and ground state.", "The gap in r²SCAN is typically 20 to 30% too narrow, by our tests."], "structure": {"cell": {"a": 12.079, "b": 7.074, "c": 6.46}, "sites": [["K", "4c", 0, 0.3587, 0.25], ["K", "8e", 0.2346, 0, 0], ["Mo", "4c", 0, 0.8473, 0.25], ["N", "4a", 0, 0, 0], ["N", "8g", 0.1228, 0.7014, 0.25]], "relaxed_in": "r²SCAN", "starting_structure": "a guess, made by putting other elements into another crystal's structure, and relaxing or resizing it with learned potentials"}, "values": {"r²SCAN_gap_without_the_coupling_eV": 1.6, "r²SCAN_gap_with_the_coupling_eV": 1.6, "valence_top_at": "near k = (0, 0.56, 0)", "conduction_bottom_at": "Γ", "valence_spin_splitting_meV": 0, "valence_spin_splitting_coefficient_α_eV_Å": 0, "conduction_spin_splitting_meV": 0, "conduction_spin_splitting_coefficient_α_eV_Å": 0}, "ground_state": {"method": "r²SCAN", "program": "dft", "energy_above_hull_meV_per_atom": 0, "magnetic_order": "none"}, "notes_on_the_results": {"notes": ["Without the coupling, neither edge is a threefold level that lies clear of the other bands, so no split-off energy is given."]}, "run_times": {"this_property": ["r²SCAN+SOC single point with band energies (14 atoms, 36 k-points, with a search for the band edges over many further k-points): 10 s on 16 vCPUs (Intel Xeon)."]}}